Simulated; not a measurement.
{"formula": "Sr2ZnF6", "space_group": "Cmce", "property": "relaxed structure and formation energy", "method": {"name": "r²SCAN", "program": "dft", "known_error": "On oxides and halides in our tests, it missed measured formation enthalpies by 0.07 eV per atom and volumes by 1% on average. Its competing phases and elements may have used any of our builds. Put on one zero, their energies agreed within 0.13 meV per atom in nine of ten, but about one magnetic run in fifty ended in another state."}, "notes": ["A learned potential took the relaxation's first steps, and DFT finished it. No distortion of lower symmetry was looked for, except any that an order of spins or orbitals brings, so the crystal may be unstable against one.", "The hull is built from a list of measured and predicted phases of these elements, in the same method. Most of those were relaxed by a learned potential and then loosely by DFT, which in a few left the potential's cell as it was.", "A label such as F1 counts that element's sites, in the structure's order.", "The formation energy is relative to fcc Sr (ferromagnetic in r²SCAN, unlike the real metal; the moments lower that metal by about 8 meV per Sr atom), hcp Zn and F₂ molecules.", "Our list of phases has no other structure of this formula, so none was compared.", "The gap of a halide in r²SCAN is typically 25 to 35% too narrow, by our tests."], "values": {"formation_energy_eV_per_atom": -3.66, "energy_above_hull_meV_per_atom": 31, "cohesive_energy_eV_per_atom": 4.81, "band_gap_eV": 5.55, "gap_is_direct": false, "least_direct_gap_eV": 5.58, "density_g_per_cm3": 4.68, "volume_Å3_per_atom": 13.98, "magnetic_order": "none", "dimensions_of_bonding": 3, "is_polar": false, "nearest_neighbours_Å": {"Zn–F": 1.92, "Sr–F": 2.39}, "neighbours": {"Sr": "9 F at 2.39 to 2.88 Å", "Zn": "6 F (2 at 1.92 and 4 at 2.09 Å) [ZnF₆ octahedron, angles 82 to 98°]", "F1": "2 Zn at 2.09 Å (143° apart) and 2 Sr at 2.73 Å", "F2": "4 Sr (2 at 2.39 and 2 at 2.54 Å)", "F3": "1 Zn at 1.92 Å and 3 Sr (1 at 2.41 and 2 at 2.88 Å)"}, "shortest_distances_of_other_pairs_Å": {"Sr–Zn": 3.73, "Sr–Sr": 3.96, "Zn–Zn": 3.97}, "lowest_mixture_of_other_formulas": [{"formula": "SrF2", "space_group": "Fm-3m", "share_of_atoms": 0.667, "formation_energy_eV_per_atom": -4.24, "structure_is_from": "the Materials Project"}, {"formula": "ZnF2", "space_group": "P4_2/mnm", "share_of_atoms": 0.333, "formation_energy_eV_per_atom": -2.591, "structure_is_from": "the Materials Project"}], "energy_above_that_mixture_meV_per_atom": 31}, "structure": {"cell": {"a": 5.466, "b": 15.97, "c": 5.764}, "sites": [["Sr", "8f", 0, 0.1586, 0.4989], ["Zn", "4a", 0, 0, 0], ["F", "8e", 0.25, 0.0414, 0.25], ["F", "8e", 0.25, 0.2428, 0.25], ["F", "8f", 0, 0.1147, 0.8986]], "relaxed_in": "r²SCAN", "before_relaxation": {"source": "a calculated one from the Alexandria database", "space_group": "Cmce", "cell": {"a": 5.591, "b": 16.325, "c": 5.833}, "sites": [["Sr", "8f", 0, 0.1598, 0.4959], ["Zn", "4a", 0, 0, 0], ["F", "8e", 0.25, 0.046, 0.25], ["F", "8e", 0.25, 0.2431, 0.25], ["F", "8f", 0, 0.1121, 0.8873]]}}, "notes_on_the_results": {"notes": ["Through its 9 F, Sr shares faces with 2 Sr, edges with 6 Sr and 3 Zn, and corners with 2 Sr and 1 Zn. Through its 6 F, Zn shares edges with 6 Sr, and corners with 2 Sr and 4 Zn (Zn–F–Zn 143°).", "No moments survive from a start with parallel spins.", "The band gap is indirect, from the zone-boundary point k = (0, 1, 0) to Γ. The least direct gap lies at Γ. Here k is in the reciprocal axes of the conventional cell."]}, "run_times": {"relaxation_and_ground_state": ["The learned potential PET-MAD, first guess at the structure, which DFT may not use (18 atoms): 17 s on 4 vCPUs (AMD EPYC).", "r²SCAN single point, 2 runs (18 atoms): 13 s (36 k-points, spin-polarised) and 20 s (200 k-points) on 4 vCPUs (AMD EPYC).", "r²SCAN relaxation (18 atoms, 36 k-points, 5 steps): 16 s on 4 vCPUs (AMD EPYC).", "r²SCAN single point with band energies (18 atoms, 36 k-points, bands at 72 k-points): 9 s on 16 vCPUs (AMD EPYC).", "r²SCAN single point with band energies (18 atoms, 36 k-points, bands at 32 k-points): 19 s on 4 vCPUs (AMD EPYC).", "Together these used 8.1 vCPU-minutes."]}}